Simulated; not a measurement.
{"formula": "PrFe4P12", "space_group": "Im-3", "property": "relaxed structure and ground state", "method": {"name": "revPBE+D3", "program": "our DFT code", "in_general": "The crystal is relaxed with density functional theory in our DFT code, a plane-wave PAW code, using revPBE+D3, with spin. That is revPBE, a GGA functional, with the D3(BJ) correction for dispersion forces. DFT starts from a learned potential's guess (PET-MAD or PET-OMat) where that lies near the starting structure, and from the starting structure too where the guess goes far. A few collinear magnetic orders are tried wherever a moment survives, and the relaxation keeps the starting symmetry unless such an order lowers it. All this is at 0 K, for perfectly ordered crystals, without zero-point energy, spin–orbit coupling or a Hubbard U.", "caveats": ["Holding 4f in the core can leave false steps in formation energy against La and Lu, which keep it in the valence. We haven't measured them in revPBE+D3. A frozen 4f shell overstates the lanthanides' contraction. In our r²SCAN tests against measured cells, insulators' volumes were typically 2% too large with Pr or Nd and 1 to 2% too small with Dy to Tm, against 0.5% too large with Y, La or Lu.", "Our PAW files hold the 4f electrons of Pr in the core, as those of a trivalent ion, so its 4f moments and levels are left out unless a method treats that shell by name."]}, "notes": ["Pr is calculated as trivalent, with its 4f electrons held in the core, so their moment and levels are left out. Its PAW file is pslibrary's, regenerated by Quantum ESPRESSO 7.5's atomic code with an added f projector that was set by agreement with VASP.", "Holding 4f in the core can leave false steps in formation energy against La and Lu, which keep it in the valence. We haven't measured them in revPBE+D3. A frozen 4f shell overstates the lanthanides' contraction. In our r²SCAN tests against measured cells, insulators' volumes were typically 2% too large with Pr or Nd and 1 to 2% too small with Dy to Tm, against 0.5% too large with Y, La or Lu."], "values": {"volume_Å3_per_atom": 13.33, "density_g_per_cm3": 5.39, "formation_energy_eV_per_atom": -0.789, "band_gap_eV": 0.0, "magnetic_order_without_4f_moments": "none"}, "structure": {"cell": {"a": 7.681}, "sites": [["Pr", "2a", 0, 0, 0], ["Fe", "8c", 0.25, 0.25, 0.25], ["P", "24g", 0, 0.1522, 0.3538]], "relaxed_in": "revPBE+D3", "starting_structure": "a measured one from the Crystallography Open Database", "before_relaxation": {"space_group": "Im-3", "cell": {"a": 7.813}, "sites": [["Pr", "2a", 0, 0, 0], ["Fe", "8c", 0.25, 0.25, 0.25], ["P", "24g", 0, 0.1508, 0.3521]]}}, "measured": ["Measured at an unlisted temperature: a = 7.813 Å (Journal of Alloys and Compounds 323, 516, 2001; COD 1526596). The relaxed volume is 5.0% smaller. In the measured cell, the relaxed fractional coordinates put every atom within 0.02 Å of its measured place."], "notes_on_the_results": {"notes": ["Relaxed PrFe₄P₁₂: space group Im-3, 17 atoms in the primitive cell, 13.33 Å³ per atom, 5.39 g/cm³", "Neighbours: Pr has 12 P at 2.96 Å and 8 Fe at 3.33 Å [distorted PrP₁₂ icosahedron]. Fe has 6 P at 2.21 Å and 2 Pr at 3.33 Å [FeP₆ octahedron, angles 82 to 98°]. P has 2 Fe at 2.21 Å, 2 P at 2.25 and 2.34 Å and 1 Pr at 2.96 Å. The shortest Fe–Fe distance is 3.84 Å.", "Formation energy: −0.789 eV per atom, from double hcp Pr (space group P6_3/mmc), ferromagnetic bcc Fe (space group Im-3m) and black P (space group Cmce; measured enthalpies start from red P or else from white P, which lies higher).", "Magnetism: no moments. No lower state came from starting with parallel or opposed spins. Pr's 4f moment is left out, since its 4f electrons are held in the core.", "Band gap (revPBE+D3): none, so it is a metal. The density of states at the Fermi level, averaged over about 0.1 eV, is 0.35 per eV per atom."]}, "run_times": {"this_calculation": ["Our DFT code, revPBE+D3 single point, 8 runs: from 12 s (17 atoms, 6×6×6 k-mesh, spin-polarised, light settings) to 41 s (17 atoms, 4×4×4 k-mesh, spin-polarised) on 4 vCPUs (Intel Xeon), summing to 3.7 min.", "Our DFT code, revPBE+D3 single point, 2 runs (spin-polarised, light settings): 20 s (17 atoms, 5×5×5 k-mesh) and 20 s (34 atoms, 54 k-points) on 16 vCPUs.", "Our DFT code, revPBE+D3 relaxation (17 atoms, 6×6×6 k-mesh, 5 steps): 13 s on 16 vCPUs (Intel Xeon).", "Our DFT code, revPBE+D3 single point with band energies (17 atoms, 6×6×6 k-mesh, bands at 57 k-points): 17 s on 4 vCPUs (Intel Xeon).", "s-dftd3, D3 dispersion energies at several volumes (17 atoms): 1 s on 4 vCPUs (AMD EPYC).", "Together these used 30 vCPU-minutes."]}}